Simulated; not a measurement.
{"formula": "CsLaSiS4", "space_group": "P2_1/m", "property": "refractive index and optical absorption", "method": {"name": "r²SCAN+rVV10 by independent particles, moved to HSE06's gap, without excitons, local fields, phonons or spin–orbit coupling", "program": "dft", "known_error": "In our tests on 54 crystals with direct gaps over 1.2 eV, it missed the refractive index measured below the gap by 3% on average, while Abbe numbers were about a quarter too high, and absorption near the edge was often only half the measured."}, "notes": ["r²SCAN+rVV10 misplaces the f levels of La, so the transitions from or to them are unreliable.", "The onsets share the error of HSE06's gap. In our tests on 150 semiconductors to which it gave 1 to 4 eV, HSE06 missed the measured gap by 0.3 eV on average, and was up to about 1 eV too narrow in ionic ones.", "Coordinates of k are in the reciprocal axes of the conventional cell.", "The remaining notes are on the crystal's structure and ground state.", "The gap in r²SCAN+rVV10 is typically 20 to 30% too narrow, by our tests."], "values": {"refractive_index_at_long_wavelengths": 2.15, "electronic_permittivity": 4.64, "refractive_index_at_589_nm": 2.24, "refractive_index_at_589_nm_by_polarisation": {"at 32° from c": 2.2, "along b": 2.23, "at 12° from a": 2.27}, "birefringence_at_long_wavelengths": 0.06, "birefringence_at_589_nm": 0.075, "abbe_number": 19, "onset_of_direct_absorption_at_1_per_μm_eV": 3.83, "onset_above_band_gap_eV": 0.08, "onset_of_direct_absorption_at_10_per_μm_eV": 4.4, "direct_absorption_at_589_nm_per_μm": 0, "efficiency_of_an_ideal_solar_cell_0.5_μm_thick_by_direct_absorption_percent": 0.2}, "structure": {"cell": {"a": 6.483, "b": 6.702, "c": 9.454, "beta": 109.4}, "sites": [["Cs", "2e", 0.2159, 0.25, 0.4323], ["La", "2e", 0.2681, 0.25, 0.9552], ["Si", "2e", 0.6979, 0.25, 0.8219], ["S", "2e", 0.8885, 0.25, 0.0542], ["S", "2e", 0.8917, 0.25, 0.6831], ["S", "4f", 0.4854, -0.0006, 0.7856]], "relaxed_in": "r²SCAN+rVV10", "starting_structure": "a calculated one from the Alexandria database"}, "ground_state": {"method": "r²SCAN+rVV10", "program": "dft", "energy_above_hull_meV_per_atom": 0, "magnetic_order": "none"}, "notes_on_the_results": {"notes": ["Every transition is moved up by 0.58 eV, which makes the least direct gap 3.80 eV, as in HSE06. The band gap in HSE06 is 3.75 eV, and without phonons nothing is absorbed between the two.", "The transition across r²SCAN+rVV10's least direct gap, at a point near k = (0.38, 0, −0.15), is weak: its Kane energy 2|p|²/m is 0.31 eV, as a mean over polarisations. The first transition at that point whose mean Kane energy is 1 eV or more lies 0.81 eV higher.", "Some polarisation reaches 1 per μm at 3.80 eV, and at 4.25 eV all of them do, a spread of 0.45 eV. The first polarisation lies along b and the last nearly perpendicular to the bc plane, 90° apart.", "Up to 11 eV, the mean ε₂, smoothed by 0.1 eV, has a peak of 7.6 at 7.6 eV."]}, "run_times": {"this_property": ["HSE06 single point with band energies (14 atoms, 18 k-points, bands at 8 k-points): 16 s on 16 vCPUs (AMD EPYC).", "r²SCAN+rVV10 single point with independent-particle optics (14 atoms, 54 k-points, 142 bands, k·p interpolation between the k-points): 60 s on 4 vCPUs (AMD EPYC).", "r²SCAN+rVV10 single point with independent-particle optics (14 atoms, 54 k-points, 1 k-point for the optics, 54 empty bands): 29 s on 4 vCPUs (AMD EPYC).", "Together these used 10 vCPU-minutes."]}}